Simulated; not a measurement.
{"material": "amorphous SiO₂/largely crystalline HfO₂ with an oxide layer of 50% Pr and 50% Ti, at 3.6×10¹⁴ cations/cm²", "family": "thinner and thicker dipole layers between amorphous silica and largely crystalline hafnia", "design": {"dopant": "Pr", "codopant": "Ti", "share": 50, "cations": 4}, "added_cations_1e14_per_cm2": {"Pr": 1.81, "Ti": 1.81}, "method": "Learned potentials made this structure. NEP89 quenched the two films, and PET-MAD relaxed them, and then, with every mass set to 25 u, melted the middle of the stack at 5000 K, held it at 3200 K for 4.5 ps, cooled it to 1400 K in 9 ps and then to 100 K, and relaxed it. r²SCAN in our DFT code at 500 eV (PAW, Γ point, dipole correction) then relaxed it for up to 12 steps, towards 0.12 eV/Å. Atoms tagged 0 stayed where the potentials put them, and those tagged 2 moved as one body. The undoped stacks' and crystalline oxides' values were calculated beforehand in our DFT code, with the same PAW files. A threshold shift is the vacuum step of a blank, which is the same stack with a layer of HfO₂, less this stack's. The learned potential is poor for open 4f shells, so it melted La in place of Pr, and only the DFT relaxation tells the two apart. There Pr is trivalent, with its 4f electrons held in the core, so their levels are left out of the gap. The blank's layer has as many cations as this one. What HSE06 adds to the blank is taken from a blank with eight. No cell was tested for whether bonds still join the silica to the hafnia.", "check_against_measurements": "At this dose the method failed its check. With La, Al and Y, mean shifts from the blank were 0.165 V off, where predicting no shift gives 0.166, though the three came out in the measured order. From the stack with no layer, which wasn't the check's zero, they were 0.05 V off. The measured values were interpolated or scaled from other doses, and the other elements and quantities are unchecked at this one. No measured shift was compared for Pr. Measured with Ti alone, in other stacks: about +0.25 V for 1 nm of its oxide (Maeng et al., Applied Physics Letters 96, 082905, 2010).", "limits": "There is no silicon channel, gate metal or fixed charge, and the layer was put at the interface by hand. The potentials have no explicit long-range electrostatics. PET-MAD's energies favour large dipoles more than r²SCAN's do, so it probably exaggerates differences between layers. The slab's free faces can set its gap. The melt's height is fixed by an assumed volume for each oxide, which the added thickness mostly repeats.", "note": "This is one small glass. Its step scatters from glass to glass by 0.6 to 1.2 V, depending on the layer, so only the mean of many is a prediction. A state's shares are as our DFT code divides it among the atoms, and another division would give other shares.", "caution": "Some of these results are doubtful; see the notes after them.", "zero_of_the_shifts": "The blank only adds HfO₂ to HfO₂, which should shift nothing, yet its vacuum step lies 0.21 ± 0.05 V from that of the stack with no layer, for an unknown cause. So the zero of these shifts is unsure by about that much, and those from the blank were mostly more negative than the measured ones.", "threshold_shift_of_all_cells_V": {"mean": -0.266, "standard_error": 0.067, "cells": 128, "mean_from_the_stack_with_no_layer": -0.053}, "r2SCAN": {"vacuum_step_hafnia_less_silica_eV": -0.664, "slab_gap_eV": 3.551, "highest_filled_state_shares": {"O": 0.94, "Si": 0.01, "Hf": 0.04, "Ti": 0.0, "Pr": 0.01}, "lowest_empty_state_shares": {"O": 0.18, "Si": 0.01, "Hf": 0.04, "Ti": 0.77, "Pr": 0.0}, "threshold_shift_V": -0.758, "largest_force_left_eV_per_angstrom": 0.089, "dopants": {"Pr": {"effective_coordination_number": 3.87, "oxygen_bond_angstrom": 2.31, "share_of_its_oxygens_on_Si": 0.88, "share_of_its_oxygens_on_Hf": 0.5}, "Ti": {"effective_coordination_number": 4.26, "oxygen_bond_angstrom": 1.884, "share_of_its_oxygens_on_Si": 0.25, "share_of_its_oxygens_on_Hf": 0.62}}, "Si_O_Si_bridges": 40, "oxygens_on_one_Si": 16, "O_O_bonds": 0}, "HSE06_on_that_structure": {"vacuum_step_hafnia_less_silica_eV": -0.734, "slab_gap_eV": 4.871}, "structure_from_the_learned_potentials": {"cell_angstrom": [10.5, 10.5, 28.0], "elements": "O Si Si Si O O O Si O O O O O O O Si O O Si Si O O Si O O Si O O Si O Si O Si O Si O O O Si O O O O O Si Si O O O Si O O O O Si O O Si O O O O O Si O Si O Si Si Si O O O O Hf O O O Hf Hf O Hf O Hf Hf O O Hf O O O O Hf O O O O Hf Hf O O O Hf O O Hf O O O O Hf O Hf Hf O O Hf Hf Hf O O O O O O O O O Hf O O Hf Hf Hf Hf O O O O Hf O O O O Ti Pr O Ti O O O O Pr O O", "tags": "00010101100101010011101101110001011110000001000010010101011110101100010112121211111222221212111212222222112122211212121121221211112122121122211111111111111", "positions_angstrom": [[7.743, 0.365, 5.638], [9.655, 6.299, 8.256], [7.18, 1.645, 6.513], [10.244, 7.329, 11.065], [1.966, 5.513, 5.84], [2.473, 3.346, 9.765], [10.245, 7.582, 7.471], [3.376, 8.496, 12.763], [3.369, 9.075, 11.233], [6.762, 8.245, 5.443], [7.498, 1.3, 8.091], [0.636, 8.846, 10.845], [8.402, 5.485, 7.606], [6.515, 1.302, 11.935], [0.429, 5.288, 8.178], [0.645, 2.12, 12.608], [3.124, 0.401, 6.864], [3.268, 7.054, 7.602], [10.262, 9.073, 15.735], [1.532, 1.989, 9.966], [6.619, 6.679, 11.807], [9.973, 4.476, 5.886], [5.086, 6.217, 11.403], [5.382, 0.519, 15.705], [5.882, 6.712, 7.431], [7.433, 7.726, 12.744], [0.655, 6.268, 11.773], [7.36, 10.073, 10.147], [1.796, 0.036, 7.734], [5.55, 1.588, 6.313], [4.544, 6.226, 8.189], [10.402, 10.397, 14.878], [3.195, 3.532, 8.28], [9.425, 6.832, 9.759], [2.94, 2.633, 14.448], [7.418, 7.409, 14.347], [2.818, 1.101, 15.202], [1.057, 1.199, 8.628], [6.973, 10.341, 8.64], [4.412, 6.795, 5.304], [4.245, 4.676, 7.806], [9.366, 8.758, 5.452], [4.045, 2.17, 8.389], [4.909, 4.648, 11.573], [7.913, 9.271, 6.032], [8.308, 4.665, 6.209], [7.144, 5.593, 5.405], [2.264, 9.379, 8.779], [2.114, 2.787, 12.999], [2.872, 6.86, 6.024], [5.365, 10.351, 8.282], [4.737, 6.518, 9.789], [7.734, 9.245, 7.681], [1.835, 8.374, 13.194], [6.051, 6.814, 5.819], [2.422, 0.754, 10.601], [7.751, 3.126, 6.183], [7.407, 10.496, 11.75], [0.838, 9.135, 17.01], [4.077, 9.525, 13.846], [4.447, 2.749, 13.999], [1.903, 3.441, 7.268], [9.058, 7.846, 12.157], [0.908, 4.65, 6.746], [0.394, 2.435, 11.011], [4.0, 10.365, 15.236], [0.64, 10.018, 6.763], [0.274, 8.526, 6.272], [4.538, 0.976, 7.431], [2.117, 9.609, 10.39], [1.712, 7.989, 5.634], [8.935, 0.071, 12.27], [8.657, 4.035, 18.709], [2.159, 5.752, 20.875], [9.832, 2.24, 18.463], [10.132, 2.257, 20.668], [10.326, 7.884, 14.661], [2.16, 9.252, 20.878], [5.002, 2.102, 18.616], [4.942, 5.957, 18.59], [3.637, 0.39, 18.828], [9.814, 5.817, 18.518], [0.747, 5.725, 16.985], [3.626, 9.251, 22.275], [6.29, 0.508, 21.173], [7.405, 2.259, 20.876], [4.878, 5.757, 20.691], [6.29, 7.506, 21.174], [9.114, 2.9, 16.579], [4.921, 0.505, 22.648], [6.362, 9.064, 17.008], [7.736, 4.008, 22.692], [9.794, 9.204, 18.596], [5.796, 4.053, 18.927], [0.755, 3.984, 19.006], [7.403, 9.258, 20.878], [2.663, 7.044, 15.476], [3.626, 2.251, 22.275], [8.882, 2.256, 22.256], [10.175, 7.507, 22.623], [7.734, 0.509, 22.691], [10.131, 5.756, 20.668], [3.625, 5.751, 22.273], [4.877, 9.257, 20.692], [3.647, 7.696, 18.53], [2.191, 0.63, 17.493], [2.478, 7.501, 22.692], [8.786, 0.497, 18.188], [2.478, 4.001, 22.691], [4.921, 7.503, 22.649], [1.046, 0.501, 21.156], [6.05, 7.566, 19.133], [2.143, 7.256, 17.297], [1.046, 4.001, 21.153], [3.196, 5.372, 17.827], [2.477, 0.501, 22.696], [7.396, 4.127, 17.03], [8.882, 5.755, 22.256], [1.888, 3.963, 17.277], [3.346, 2.515, 17.582], [10.176, 4.003, 22.624], [0.767, 7.477, 19.004], [10.173, 0.506, 22.624], [4.921, 4.005, 22.65], [8.724, 7.526, 18.662], [4.878, 2.258, 20.692], [6.128, 0.423, 19.019], [8.642, 5.79, 16.742], [4.937, 9.25, 18.517], [3.447, 9.601, 16.595], [2.16, 2.25, 20.878], [7.472, 7.386, 16.346], [1.045, 7.502, 21.154], [8.882, 9.256, 22.256], [10.463, 9.514, 13.057], [7.405, 5.757, 20.876], [0.876, 2.128, 17.135], [1.041, 0.571, 12.698], [7.736, 7.506, 22.69], [6.29, 4.007, 21.174], [10.131, 9.256, 20.668], [0.8, 0.424, 19.016], [8.885, 8.932, 16.568], [7.925, 0.835, 15.237], [8.664, 2.493, 14.858], [4.622, 2.482, 11.799], [6.777, 9.181, 12.509], [6.996, 0.436, 16.67], [4.113, 7.046, 12.498], [6.532, 2.217, 17.26], [6.112, 5.892, 16.927], [2.24, 3.838, 15.278], [1.339, 6.087, 14.019], [7.42, 3.72, 14.982], [10.006, 2.744, 13.558]]}, "structure_after_r2SCAN": {"cell_angstrom": [10.5, 10.5, 28.0], "elements": "O Si Si Si O O O Si O O O O O O O Si O O Si Si O O Si O O Si O O Si O Si O Si O Si O O O Si O O O O O Si Si O O O Si O O O O Si O O Si O O O O O Si O Si O Si Si Si O O O O Hf O O O Hf Hf O Hf O Hf Hf O O Hf O O O O Hf O O O O Hf Hf O O O Hf O O Hf O O O O Hf O Hf Hf O O Hf Hf Hf O O O O O O O O O Hf O O Hf Hf Hf Hf O O O O Hf O O O O Ti Pr O Ti O O O O Pr O O", "tags": "00010101100101010011101101110001011110000001000010010101011110101100010112121211111222221212111212222222112122211212121121221211112122121122211111111111111", "positions_angstrom": [[7.743, 0.365, 5.638], [9.655, 6.299, 8.256], [7.18, 1.645, 6.513], [10.203, 7.246, 11.026], [1.966, 5.513, 5.84], [2.468, 3.328, 9.766], [10.245, 7.582, 7.471], [3.3, 8.335, 12.769], [3.291, 9.015, 11.275], [6.762, 8.245, 5.443], [7.498, 1.3, 8.091], [0.6, 8.755, 10.797], [8.402, 5.485, 7.606], [6.442, 1.184, 11.963], [0.429, 5.288, 8.178], [0.558, 1.929, 12.53], [3.124, 0.401, 6.864], [3.268, 7.054, 7.602], [10.015, 8.867, 15.609], [1.539, 1.967, 9.961], [6.599, 6.551, 11.718], [9.973, 4.476, 5.886], [5.053, 6.118, 11.362], [4.972, 0.335, 16.104], [5.882, 6.712, 7.431], [7.375, 7.585, 12.693], [0.584, 6.145, 11.702], [7.343, 10.034, 10.14], [1.796, 0.036, 7.734], [5.55, 1.588, 6.313], [4.544, 6.226, 8.189], [10.201, 10.221, 14.798], [3.195, 3.532, 8.28], [9.355, 6.806, 9.734], [2.794, 2.386, 14.378], [7.338, 7.184, 14.261], [2.605, 0.855, 15.095], [1.057, 1.199, 8.628], [6.973, 10.341, 8.64], [4.412, 6.795, 5.304], [4.245, 4.676, 7.806], [9.366, 8.758, 5.452], [4.045, 2.17, 8.389], [4.861, 4.55, 11.493], [7.913, 9.271, 6.032], [8.308, 4.665, 6.209], [7.144, 5.593, 5.405], [2.264, 9.379, 8.779], [2.046, 2.574, 12.896], [2.872, 6.86, 6.024], [5.365, 10.351, 8.282], [4.7, 6.497, 9.778], [7.734, 9.245, 7.681], [1.756, 8.18, 13.185], [6.051, 6.814, 5.819], [2.444, 0.734, 10.582], [7.751, 3.126, 6.183], [7.336, 10.386, 11.756], [0.562, 8.834, 16.884], [4.026, 9.336, 13.876], [4.325, 2.51, 14.024], [1.903, 3.441, 7.268], [9.004, 7.75, 12.105], [0.908, 4.65, 6.746], [0.337, 2.34, 10.957], [3.783, 10.135, 15.266], [0.64, 10.018, 6.763], [0.274, 8.526, 6.272], [4.538, 0.976, 7.431], [2.084, 9.576, 10.396], [1.712, 7.989, 5.634], [8.854, -0.02, 12.302], [8.382, 3.71, 18.452], [1.844, 5.401, 20.668], [9.534, 1.947, 18.266], [9.817, 1.906, 20.462], [10.169, 7.683, 14.551], [1.845, 8.902, 20.671], [4.784, 1.744, 18.357], [4.698, 5.598, 18.391], [3.365, 0.066, 18.687], [9.565, 5.449, 18.267], [0.512, 5.419, 16.743], [3.31, 8.9, 22.069], [5.975, 0.157, 20.967], [7.09, 1.908, 20.669], [4.562, 5.406, 20.485], [5.975, 7.155, 20.967], [8.888, 2.506, 16.324], [4.605, 0.154, 22.441], [6.115, 8.72, 16.824], [7.421, 3.657, 22.486], [9.533, 8.857, 18.418], [5.473, 3.698, 18.751], [0.436, 3.691, 18.802], [7.087, 8.907, 20.672], [2.543, 6.705, 15.359], [3.31, 1.9, 22.069], [8.567, 1.905, 22.05], [9.859, 7.156, 22.416], [7.419, 0.158, 22.484], [9.816, 5.404, 20.462], [3.309, 5.4, 22.067], [4.562, 8.906, 20.486], [3.39, 7.36, 18.38], [1.916, 0.327, 17.386], [2.162, 7.15, 22.485], [8.493, 0.175, 18.034], [2.162, 3.65, 22.485], [4.606, 7.152, 22.442], [0.73, 0.15, 20.95], [5.786, 7.223, 18.911], [1.913, 6.957, 17.131], [0.73, 3.65, 20.947], [2.918, 5.069, 17.689], [2.162, 0.15, 22.49], [7.171, 3.782, 16.707], [8.567, 5.404, 22.049], [1.647, 3.648, 17.13], [3.066, 2.221, 17.464], [9.861, 3.652, 22.418], [0.446, 7.141, 18.804], [9.858, 0.155, 22.417], [4.606, 3.654, 22.443], [8.419, 7.166, 18.295], [4.563, 1.907, 20.486], [5.881, 0.048, 18.833], [8.452, 5.403, 16.463], [4.646, 8.931, 18.302], [3.078, 9.247, 16.467], [1.845, 1.899, 20.671], [7.285, 7.06, 16.286], [0.73, 7.151, 20.947], [8.566, 8.905, 22.049], [10.389, 9.345, 12.989], [7.089, 5.406, 20.67], [0.614, 1.826, 17.006], [0.975, 0.379, 12.589], [7.42, 7.155, 22.484], [5.975, 3.656, 20.968], [9.815, 8.905, 20.462], [0.487, 0.068, 18.836], [8.612, 8.744, 16.387], [7.544, 0.461, 15.102], [8.438, 2.049, 14.63], [4.557, 2.388, 11.804], [6.72, 9.042, 12.465], [6.883, 0.051, 16.678], [4.098, 6.942, 12.451], [6.456, 1.913, 17.193], [5.907, 5.528, 16.727], [2.03, 3.591, 15.147], [1.08, 5.835, 13.979], [7.212, 3.306, 14.7], [9.912, 2.502, 13.49]]}, "notes_on_the_results": {"known_limit": "Where our DFT code holds a lanthanide's 4f shell in the core, it uses pslibrary's PAW files with an added f projector. That projector was set by agreement with VASP, so a repeat in VASP isn't wholly independent. "}, "run_times": ["melt and quench of 2 cells with the learned potential PET-MAD, 64 runs (155 atoms): 2,982 to 7,378 s each on 4 vCPUs (AMD EPYC, Intel Xeon).", "r²SCAN relaxation in our DFT code, 128 runs (155 atoms): 131 to 1,157 s each on 16 vCPUs (AMD EPYC, Intel Xeon).", "HSE06 single point in our DFT code, 4 runs (155 atoms): 582 to 663 s each on 16 vCPUs (AMD EPYC)."]}